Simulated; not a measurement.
{"property": "XPS core-level shifts at a defect", "host": "cubic BN", "formula": "BN", "space_group": "F-43m", "defect": "a vacancy of B", "symbol": "v_B(-3)", "charge": -3, "series": ["Core-level shifts of the host's atoms around native defects in cubic BN"], "method": "Every value is calculated by DFT, and not measured, in the plane-wave PAW program VASP 6.6.1. The cell has 216 sites, on a lattice from r²SCAN in our DFT code, with one mean-value k-point, a cutoff of 410 eV and the PAW files B_GW and N. The start is the lowest state of this charge in an earlier search of many sites, shapes and spins, in r²SCAN and HSE06. Its relaxation is in the meta-GGA r²SCAN, as a closed shell. That state's bonds, charges and core levels are used to choose at most three atoms, within 5.5 Å of the defect. On that structure, r²SCAN, the screened hybrid HSE06 and the GGA PBEsol give each one's binding energy as the difference of two total energies (ΔSCF), without and with a whole core hole. Its electron leaves the cell, the valence electrons relax, and the atoms and the other core electrons are held. The hole has no spin, and there is no spin–orbit coupling. Such an energy holds a constant of the PAW file, so only its shift is given, from a reference in the same supercell. Our own code aligns each cell with the perfect one by its far atoms' core levels, and takes out the potential of a charged defect's images, as Kumagai and Oba's point charges (Phys. Rev. B 89, 195205) in the crystal's calculated static permittivity. Bader charges are from critic2, with the smooth valence density summed in the whole density's basins, so they can differ from all-electron ones. The warm-ups start from neutral atoms' density, which in a charged cell draws a harmless warning from VASP's mixer (BRMIX).", "definitions": "A positive shift is to a higher binding energy. It's that between two peaks of one sample, with one Fermi level, in the limit of few defects. A defect that moves the Fermi level also moves all the peaks together, which isn't counted. A charged defect's own potential is counted, with no screening by free carriers or by a nearby defect of the other sign. The initial-state part is from the Kohn–Sham core level in the ground state, and the screening part is the rest, which is negative where the electrons screen the hole better than at the reference. The final state is the one that an SCF with a closed shell reached, and there are no satellites, widths or intensities. Few atoms lie beside a dilute defect, so a shift doesn't show that its peak could be seen. A small v is a vacancy.", "lab_check": "This method missed its lab check, whose mark was a mean miss of 25%. On 36 shifts of a host's atom with one or two known bonds changed, r²SCAN's mean miss was 0.63 eV, or 56% of the measured shifts' mean size (59% in HSE06 and 52% in PBEsol). Of the 34 that were measured at 0.3 eV or more, it gave 33 the right sign and 1 almost no shift, but it gave the smaller shift of Si–H in silicon the wrong sign. All are lines of O, C, Si, Ge or As, so no metal's line was checked, and none was measured at a lone defect in a bulk crystal. They are of the same bond at a surface, at an interface or in a film, where its strain, screening and charge differ. Our shift was too large in 13 of the 14 where our defect was charged (mostly O–H), and too small in 15 of the 22 where it was neutral. On 6 shifts between two forms of a guest, mostly in heavily doped or implanted samples, r²SCAN's mean miss was 2.55 eV (89%), with every sign right. Most of that miss is from two shifts in SiO₂ between forms of opposite charge, which it made about 2.5 times too large.", "known_error": "In our tests in r²SCAN, a cell about twice as large moved 35 shifts at 16 charged defects by a mean 0.02 eV (1.5% of their mean size) and at most 0.08, and 12 shifts at 6 neutral ones by a mean 0.04 eV (6%) and at most 0.15, at a deep defect in silicon. A cutoff of 600 eV with harder PAW files for the light elements moved 20 shifts by a mean 0.01 eV (0.7%). Like atoms' core levels in the perfect cells differ by up to 0.04 eV, and mostly by under 0.01, so a shift of under 0.1 eV means little. Searching 61 defects again, with three times the random moves, found a lower state at 7 of their 183 stable charges (4%).", "notes": ["In our test on one pair of gas molecules, the frozen core of this PAW file for B made the B 1s shift 7% larger than all-electron ΔSCF's in PySCF."], "lines": [{"line": "N 1s", "atom": "N3", "which": "the N whose bonds the defect changes most, or one of several such, which is on or near a site of its own, 1.7 Å from the nearest part of the defect", "neighbours_in_r²SCAN": "3 B at 1.46 Å", "Bader_charge_in_r²SCAN_e": -2.2, "against": "the line of N in the perfect crystal", "shift_eV": {"r²SCAN": -4.26, "HSE06": -4.37, "PBEsol": -4.23}, "agreement_between_methods": "The three methods agree on the sign. They span 0.14 eV, or 3% of their mean size.", "parts_in_r²SCAN_eV": {"initial_state": -4.48, "screening": 0.22}, "alignment_and_images_included_in_r²SCAN_eV": -1.59, "reference_sites_in_r²SCAN": [{"neighbours": "4 B at 1.56 Å", "Bader_charge_e": -2.19}]}, {"line": "B 1s", "atom": "B13", "which": "of the B at and around the defect, the one with the largest initial-state shift, which is on or near a site of its own, 2.5 Å from the nearest part of the defect", "neighbours_in_r²SCAN": "4 N at 1.46 to 1.62 Å", "Bader_charge_in_r²SCAN_e": 2.2, "against": "the line of B in the perfect crystal", "shift_eV": {"r²SCAN": -2.3, "HSE06": -2.31, "PBEsol": -2.29}, "agreement_between_methods": "The three methods agree on the sign. They span 0.02 eV, or 1% of their mean size.", "parts_in_r²SCAN_eV": {"initial_state": -2.32, "screening": 0.02}, "alignment_and_images_included_in_r²SCAN_eV": -1.56, "reference_sites_in_r²SCAN": [{"neighbours": "4 N at 1.56 Å", "Bader_charge_e": 2.19}]}], "structure_in_r²SCAN": {"shape": "A 4-fold site of B is empty.", "largest_force_eV_per_Å": 0.02, "nearest_and_most_shifted_atoms": {"columns": "atom, x, y and z (Å from the defect's middle), Bader charge (e), and initial-state shift (eV; B 1s and N 1s) from its own site in the perfect crystal, or for one of the defect's own atoms from its reference", "rows": ["N1 -0.981 -0.981 0.981 -2.20 -4.47", "N2 0.981 0.981 0.982 -2.20 -4.48", "N3 0.981 -0.982 -0.981 -2.20 -4.48", "N4 -0.982 0.981 -0.981 -2.20 -4.48", "B5 -1.767 -0.035 1.767 +2.20 -2.31", "B6 -0.035 -1.767 1.767 +2.20 -2.31", "B7 -1.767 -1.767 0.035 +2.20 -2.31", "B8 1.767 1.767 0.036 +2.20 -2.32", "B9 -0.036 1.768 -1.768 +2.20 -2.32", "B10 1.768 -0.036 -1.767 +2.20 -2.32", "B11 0.036 1.768 1.767 +2.20 -2.32", "B12 1.768 0.036 1.767 +2.20 -2.32", "B13 1.768 -1.767 -0.036 +2.20 -2.32", "B14 -1.767 1.768 -0.036 +2.20 -2.32", "B15 -1.767 0.036 -1.768 +2.20 -2.32", "B16 0.036 -1.767 -1.768 +2.20 -2.32"]}, "primitive_cell_Å": ["1.8049 -1.8049 0.0000", "-1.8049 0.0000 -1.8049", "1.8049 1.8049 0.0000"], "supercell_matrix": [[-3, 0, 3], [-3, 0, -3], [-3, -6, -3]], "nearest_image_Å": 10.8}, "run_times": ["r²SCAN relaxation in VASP, with core levels and a triplet's single point (215 atoms): 384 s on 16 vCPUs (Intel Xeon).", "r²SCAN relaxation of the perfect cell in VASP, with core levels (216 atoms): 154 s on 16 vCPUs (AMD EPYC).", "r²SCAN single point in VASP, and its Bader charges in critic2, 2 runs (215 to 216 atoms): 138 to 168 s each on 16 vCPUs (AMD EPYC).", "r²SCAN single points without a core hole and with each, in VASP, from a semilocal warm-up, 3 runs (215 to 216 atoms): 161 to 447 s each on 16 vCPUs (AMD EPYC, Intel Xeon).", "HSE06 single point without a core hole, in VASP, from a semilocal warm-up, 2 runs (215 to 216 atoms): 555 to 623 s each on 16 vCPUs (Intel Xeon).", "HSE06 single point with a core hole, in VASP, from a semilocal warm-up, 4 runs (215 to 216 atoms): 319 to 541 s each on 16 vCPUs (AMD EPYC, Intel Xeon).", "PBEsol single points without a core hole and with each, in VASP, from a semilocal warm-up, 3 runs (215 to 216 atoms): 101 to 268 s each on 16 vCPUs (AMD EPYC, Intel Xeon).", "PBEsol single point without a core hole, in VASP, from a semilocal warm-up (216 atoms): 150 s on 16 vCPUs (AMD EPYC)."]}